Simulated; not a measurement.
{"formula": "NdMn2Si2", "space_group": "I4/mmm", "property": "magnetic ground state among collinear orders", "method": {"name": "r²SCAN", "program": "our DFT code", "known_error": "On metals of V to Ni other than oxides and halides in our tests, it told rightly whether a magnet has a net moment or is an antiferromagnet in 82 of 96, made strong magnets' net moments 14% too large on average, and gave moments to 13 of 22 that have no magnetic order."}, "notes": ["The moments are spins alone, and a site's is that within a sphere whose radius is about 0.4 of its atom's shortest bond.", "Nd is calculated as trivalent, with its 4f electrons held in the core, so their moment and levels are left out. Its PAW file is pslibrary's, regenerated with an added f projector that was set by agreement with VASP.", "r²SCAN can give a metal moments that are too large, or that the real one lacks, and can choose the wrong order.", "r²SCAN's large moments on Mn made several metals' volumes over 5% too large in our tests."], "caution": "Some of these results are doubtful; see the notes after them.", "values": {"magnetic_order_without_4f_moments": "antiferromagnetic", "kind_of_order_is_decided_in_this_method": true, "net_moment_without_4f_moments_μB_per_formula_unit": 0.0, "site_moments_without_4f_moments_μB": {"Mn": [3.42, -3.42]}, "list_of_orders": [{"order": "the ground state's order (spins opposed in all of the Mn–Mn pairs at 2.92 Å and all at 5.23 Å)", "energy_meV_per_magnetic_atom": -88}, {"order": "spins opposed in all of the Mn–Mn pairs at 2.92 Å and none at 5.23 Å", "energy_meV_per_magnetic_atom": -38}, {"order": "parallel spins", "energy_meV_per_magnetic_atom": 0}, {"order": "spins opposed in none of the Mn–Mn pairs at 2.92 Å and all at 5.23 Å", "energy_meV_per_magnetic_atom": 20}]}, "structure": {"cell": {"a": 4.123, "c": 10.456}, "sites": [["Nd", "2a", 0, 0, 0], ["Mn", "4d", 0, 0.5, 0.25], ["Si", "4e", 0, 0, 0.3826]], "relaxed_in": "r²SCAN", "starting_structure": "a measured one from the Crystallography Open Database"}, "measured": ["The measured magnetic order is ferromagnetic, with both Nd and Mn moments ordered, at 10 K, by magnetisation, on a polycrystal (Md Din et al., Journal of Physics D: Applied Physics, 2013). The calculation holds the 4f electrons of Nd in the core, and so leaves out their moments.", "A real order can be non-collinear, or repeat over a longer distance than any of the few arrangements that are calculated."], "ground_state": {"method": "r²SCAN", "program": "our DFT code", "energy_above_hull_meV_per_atom": 0}, "notes_on_the_results": {"notes": ["By their coarse meshes of k-points, the list's energies can be several meV off.", "Spins are opposed in all of the Mn–Mn pairs at 2.92 Å and in none at 4.12 Å. The spins form alternating (101) layers, 1.9 Å apart.", "This is the lowest state found from 21 collinear starts. The list's distances and energies, per Mn, are from rougher runs with fewer k-points, on one structure close to the final one. With the two compared states relaxed and with the full k-points, this state lies 82 meV per Mn below parallel spins. The list leaves out further states, from +39 up."]}}